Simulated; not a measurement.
{"subject": "Segregation of Si in place of Ti to the coincidence interface of C54 TiSi2(001) with Ti-terminated TiN(111)", "series": ["Guests in place of Ti at the coincidence interface of C54 TiSi2(001) with Ti-terminated TiN(111), in which the guest changes", "Si in place of Ti at the interfaces of TiSi2 (C54), in which the other material or the faces that meet changes"], "method": "Plane-wave PAW r²SCAN, at a cutoff of 510 eV, with no spin–orbit coupling, zero-point energy or entropy. The periodic cell has 259 sites and one guest for every 1.38 nm² of the interface, 12.6 Å from its images. Its size is fixed, and its second interface, whose atoms are held, is 13.0 Å away across the TiSi2. The learned potential PET-MAD proposed forms at the interface from 61 starts. r²SCAN relaxed 9 of those forms, mostly the likeliest to be lowest. The perfect crystal, in a cell of 96 sites, was searched likewise. A guest beside a vacancy wasn't tried, and a large one may lie lower there. Nor was it tried on the sites of the TiN or inside that, where it may lie lower. Relaxations ran to 0.015 eV/Å, looser than the program's default, on 4 k-points with a Gaussian smearing of 0.25 eV. Each energy is a single point on 19 k-points, at a smearing of 0.15 eV, with a search for lower electronic states, extrapolated to no smearing. In those the program solves a few k-points and interpolates to the rest, which isn't its default, and the search's trials take a coarser mesh. The other cells' meshes are about as dense. The other methods are such single points on r²SCAN's lowest structures, scaled to their own volume of TiSi2: PBEsol (480 eV, lengths × 0.996) and RPBE (480 eV, lengths × 1.0114). Neighbours are an element's atoms up to 1.25 times as far as its nearest. A segregation energy is a form's energy less that of the guest's lowest form in the perfect crystal, so a negative one means that the interface binds it. Whether the guest would dissolve or precipitate isn't tested.", "known_errors": "In our tests on 6 cases at interfaces, twice the area moved the lowest segregation energy by 0.04 eV on average (8% of the mean size, and at most 0.11 eV), and the change in the work of separation by 0.07 eV on average (8% of the mean size, and at most 0.18 eV). Harder searches on other potentials found a form over 0.05 eV lower, in the bulk or at the interface, in none of 20 random cases, and on the faces in 4 of 20. None of those tests had a compound wire or SiO2. ", "lab_check": "Too few measurements could be compared to pass or fail our segregation energies at interfaces. Against the only one, a loosely measured enthalpy at Al's interface with Al₂O₃, r²SCAN bound the guest too weakly, by 57% of the measured size.", "clean_interface": {"method": "r²SCAN", "surface_cells_of_wire_and_partner": [7, 19], "angle_between_their_shortest_lattice_vectors_deg": 4.2, "wire_strain_percent": 0, "partner_principal_strains_percent": [-3.1, -3.6], "wire_thickness_A": 13.0, "partner_thickness_A": 9.7, "wire_atoms_in_a_full_layer": 21, "wire_atoms_added_at_the_interface": 0, "wires_outer_layers": [{"atoms": 21, "spacing_from_the_partners_first_layer_A": 2.31}], "pairs_across_the_interface": {"Si-N": {"shortest_A": 3.43}, "Si-Ti": {"shortest_A": 2.47, "within_3.25_A": {"pairs_per_nm2": 26.2, "mean_A": 2.76}}, "Ti-N": {"shortest_A": 3.65}, "Ti-Ti": {"shortest_A": 2.58, "within_3.84_A": {"pairs_per_nm2": 21.8, "mean_A": 3.21}}}, "work_of_separation_J_m2": 3.96, "work_of_parting_one_layer_within_the_wire_J_m2": 2.94, "doubts": ["Some of these results are doubtful; see the notes after them."], "found_by": "learned potentials' searches over translations and the number of the wire's formula units, with the lowest forms relaxed in r²SCAN. The orientation and termination were chosen, and the interface was kept sharp.", "notes_on_the_results": {"doubts": ["It has an electronic state 0.27 eV a cell below the one in which it was relaxed."]}}, "doubts": ["Some of these results are doubtful; see the notes after them."], "in_the_perfect_crystal": [{"form": "in place of Ti", "r²SCAN": {"site_without_the_guest": {"neighbours": "10 Si at a mean 2.67 Å and 4 Ti at a mean 3.19 Å", "Voronoi_volume_A3": 14.0}, "guest_off_that_site_A": 0.53, "guest_to_neighbours_A": {"Si": [2.45, 2.5, 2.5, 2.65, 2.67, 2.7, 2.74], "Ti": [2.82, 2.85]}, "guest_Voronoi_volume_A3": 14.7, "largest_move_of_the_host_A": 0.26, "guest_Bader_charge_e": -0.05, "guest_Hirshfeld_moment_muB": 0.0}, "PBEsol": {"guest_Hirshfeld_moment_muB": 0.0}, "RPBE": {"guest_Hirshfeld_moment_muB": 0.0}}], "at_the_interface": [{"form": "in place of Ti, 1.2 Å from the plane (the roomiest site)", "such_places_per_nm2": 0.73, "r²SCAN": {"site_without_the_guest": {"neighbours": "8 Si at a mean 2.73 Å and 2 Ti at a mean 2.80 Å", "Voronoi_volume_A3": 15.4}, "guest_off_that_site_A": 0.46, "guest_to_neighbours_A": {"Si": [2.35, 2.35, 2.8, 2.91], "Ti": [2.68, 2.88, 2.93]}, "guest_Voronoi_volume_A3": 16.6, "largest_move_of_the_host_A": 0.6, "guest_Bader_charge_e": -0.35, "guest_Hirshfeld_moment_muB": 0.0, "segregation_energy_eV": -3.3}, "PBEsol": {"guest_Hirshfeld_moment_muB": 0.0}, "RPBE": {"guest_Hirshfeld_moment_muB": 0.0}}, {"form": "in place of Ti, 1.2 Å from the plane", "such_places_per_nm2": 0.73, "r²SCAN": {"site_without_the_guest": {"neighbours": "8 Si at a mean 2.73 Å and 2 Ti at a mean 2.80 Å", "Voronoi_volume_A3": 15.3}, "guest_off_that_site_A": 0.59, "guest_to_neighbours_A": {"Si": [2.41, 2.58, 2.72, 2.73, 2.78], "Ti": [2.52, 2.68, 2.91, 2.94]}, "guest_Voronoi_volume_A3": 15.9, "largest_move_of_the_host_A": 0.35, "guest_Bader_charge_e": -0.63, "guest_Hirshfeld_moment_muB": 0.0, "segregation_energy_eV": -3.22}}, {"form": "in place of Ti, 1.0 Å from the plane", "such_places_per_nm2": 0.73, "r²SCAN": {"site_without_the_guest": {"neighbours": "8 Si at a mean 2.71 Å and 4 Ti at a mean 2.99 Å", "Voronoi_volume_A3": 15.0}, "guest_off_that_site_A": 0.96, "guest_to_neighbours_A": {"Si": [2.48, 2.52, 2.55, 2.63, 2.91, 3.04], "Ti": [2.55, 2.63, 2.67, 3.16]}, "guest_Voronoi_volume_A3": 14.7, "largest_move_of_the_host_A": 1.1, "guest_Bader_charge_e": -0.64, "guest_Hirshfeld_moment_muB": 0.0, "segregation_energy_eV": -3.15}}, {"form": "in place of Ti, 1.0 Å from the plane", "such_places_per_nm2": 0.73, "r²SCAN": {"site_without_the_guest": {"neighbours": "8 Si at a mean 2.71 Å and 4 Ti at a mean 2.98 Å", "Voronoi_volume_A3": 15.0}, "guest_off_that_site_A": 0.71, "guest_to_neighbours_A": {"Si": [2.44, 2.56, 2.71, 2.81], "Ti": [2.54, 2.68, 2.77, 2.88]}, "guest_Voronoi_volume_A3": 15.6, "largest_move_of_the_host_A": 0.38, "guest_Bader_charge_e": -0.68, "guest_Hirshfeld_moment_muB": 0.0, "segregation_energy_eV": -2.92}}, {"form": "in place of Ti, 1.0 Å from the plane", "such_places_per_nm2": 0.73, "r²SCAN": {"site_without_the_guest": {"neighbours": "8 Si at a mean 2.69 Å and 5 Ti at a mean 3.05 Å", "Voronoi_volume_A3": 14.8}, "guest_off_that_site_A": 0.9, "guest_to_neighbours_A": {"Si": [2.4, 2.53, 2.72, 2.78, 2.9], "Ti": [2.52, 2.65, 2.72, 2.93]}, "guest_Voronoi_volume_A3": 15.2, "largest_move_of_the_host_A": 0.49, "guest_Bader_charge_e": -0.64, "guest_Hirshfeld_moment_muB": 0.0, "segregation_energy_eV": -2.73}}, {"form": "in place of Ti, 1.0 Å from the plane", "such_places_per_nm2": 0.73, "r²SCAN": {"site_without_the_guest": {"neighbours": "8 Si at a mean 2.67 Å and 5 Ti at a mean 3.04 Å", "Voronoi_volume_A3": 14.6}, "guest_off_that_site_A": 1.09, "guest_to_neighbours_A": {"Si": [2.45, 2.46, 2.7, 2.78, 2.83, 2.85], "Ti": [2.59, 2.62, 2.73]}, "guest_Voronoi_volume_A3": 15.4, "largest_move_of_the_host_A": 0.83, "guest_Bader_charge_e": -0.59, "guest_Hirshfeld_moment_muB": 0.0, "segregation_energy_eV": -2.43}}, {"form": "in place of Ti, 3.1 Å from the plane (the tightest site)", "such_places_per_nm2": 0.73, "r²SCAN": {"site_without_the_guest": {"neighbours": "10 Si at a mean 2.67 Å and 4 Ti at a mean 3.17 Å", "Voronoi_volume_A3": 13.9}, "guest_off_that_site_A": 0.65, "guest_to_neighbours_A": {"Si": [2.42, 2.44, 2.46, 2.64, 2.69, 2.7, 2.88], "Ti": [2.88, 2.94, 2.99]}, "guest_Voronoi_volume_A3": 14.6, "largest_move_of_the_host_A": 0.4, "guest_Bader_charge_e": -0.13, "guest_Hirshfeld_moment_muB": 0.0, "segregation_energy_eV": -0.93}}], "lowest_form": {"segregation_energy_eV": {"r²SCAN": -3.3, "PBEsol": -3.13, "RPBE": -3.09}, "agreement": "The methods agree on the sign. In r²SCAN, PBEsol and RPBE the interface binds the guest. They span 0.21 eV, or 6% of the largest."}, "cohesion": {"method": "The cell is parted between its two materials by 13 Å of vacuum, with a dipole correction, and relaxed. The change in the work of separation is the guest's energy on the faces less that in its lowest form at the interface (Rice and Wang's measure), so a positive one strengthens it and a negative one embrittles it. This is ideal brittle parting, with no plasticity, and it matters only as far as the guest gathers there. r²SCAN relaxed 7 of the potential's forms on the faces. The two materials stay joined at the cell's second interface.", "lab_check": "This sort missed its lab check, of the sign of a guest's effect on adhesion. With the guest in the lowest form that counted on either face, r²SCAN (in some cases r²SCAN+rVV10) had the right sign in 12 of 13 cases where it lowers a measured adhesion, and in 6 of 11 where it raises one (3 of 11 before we found values on oxides' faces unsound, and stopped counting them). With the guest kept on the wire's face those were 9 of 13 and 9 of 11. Most of the measurements are loose, and a bare face can be far more reactive than a real one.", "doubts": ["Some of these results are doubtful; see the notes after them."], "with_the_guest_on_the_face_of_the_wire": {"form": "in place of Ti, 0.4 Å beneath the outermost plane of the face of TiSi2, though open to the vacuum", "r²SCAN": {"site_without_the_guest": {"neighbours": "8 Si at a mean 2.72 Å and 2 Ti at a mean 3.10 Å"}, "guest_off_that_site_A": 0.31, "guest_to_neighbours_A": {"Si": [2.34, 2.35, 2.91], "Ti": [2.9, 2.91]}, "largest_move_of_the_host_A": 1.32, "guest_Bader_charge_e": -0.12, "guest_Hirshfeld_moment_muB": 0.0, "change_in_work_function_eV": 0.41, "segregation_energy_eV": -3.99}, "PBEsol": {"guest_Hirshfeld_moment_muB": 0.0}, "RPBE": {"guest_Hirshfeld_moment_muB": 0.0}, "change_in_work_of_separation_eV_per_guest": {"r²SCAN": -0.69, "PBEsol": -0.05, "RPBE": -0.5}, "at_this_coverage": {"r²SCAN": {"J_m2": -0.08, "percent_of_the_clean_work": -2.0}}, "agreement": "In r²SCAN and RPBE it lowers the work of separation of the interface. In PBEsol the value is within 0.05 eV of zero. They span 0.64 eV, or 93% of the largest."}, "with_the_guest_on_the_face_of_the_other_material": {"form": "1.9 Å beyond the outermost plane of the face of TiN, with one Ti site left empty on the other face", "r²SCAN": {"site_without_the_guest": {"neighbours": "8 Si at a mean 2.69 Å and 2 Ti at a mean 3.16 Å"}, "guest_to_neighbours_A": {"Ti": [2.52, 2.52, 2.52]}, "largest_move_of_the_host_A": 0.4, "guest_Bader_charge_e": -1.15, "guest_Hirshfeld_moment_muB": 0.08, "change_in_work_function_eV": 0.12, "segregation_energy_eV": -3.8}, "PBEsol": {"guest_Hirshfeld_moment_muB": 0.0}, "RPBE": {"guest_Hirshfeld_moment_muB": 0.03}, "change_in_work_of_separation_eV_per_guest": {"r²SCAN": -0.5, "PBEsol": -0.25, "RPBE": -0.46}, "at_this_coverage": {"r²SCAN": {"J_m2": -0.06, "percent_of_the_clean_work": -1.5}}, "agreement": "The methods agree on the sign. In r²SCAN, PBEsol and RPBE it lowers the work of this parting, which isn't the easiest. They span 0.25 eV, or 50% of the largest."}, "notes_on_the_results": {"doubts": ["A form that counts on the faces moves three or more of the host's atoms by over 0.6 Å in this narrow cell, so its energy may depend on the coverage. ", "In r²SCAN, PBEsol and RPBE, on the faces, the cell without the guest is magnetic, and the guest can change its moments.", "The clean TiSi2 parts more easily within itself, so this isn't where the joint would break, and its own atoms may also gain by staying on the other face."]}}, "structure": {"about": "The lowest form at the interface, relaxed in r²SCAN, in Å, from the guest outwards. The interface is normal to z.", "cell": [[11.873, 4.132, 0.0], [2.315, 12.397, 0.0], [-0.488, -0.307, 22.745]], "atoms": "Si 0.00 0.00 0.00; Si -1.41 0.66 -1.76; Si 1.38 -0.69 -1.77; Ti 0.00 -0.40 2.65; Si -0.06 -2.74 0.59; Ti 1.19 2.07 -1.62; Si -0.01 2.84 0.64; Ti -1.21 -2.05 -1.70; Si -2.63 1.46 0.67; Si -2.63 -1.60 0.67; Si 2.77 1.49 0.64; Si 2.76 -1.82 0.69; Ti -1.29 2.22 2.77; Ti 1.57 2.04 2.80; Si 3.52 0.67 -1.69; Ti -2.89 -0.18 2.75; Si 1.15 -3.43 -1.79; Si -1.17 3.47 -1.72; Si 1.10 0.69 -3.83; Si -3.56 -0.69 -1.79; Ti 2.89 -0.53 2.78; Si -1.16 -0.64 -3.89; N 0.11 1.24 3.92; Ti -1.60 -2.80 2.76; Ti 1.32 -2.98 2.73; N -1.47 -1.13 3.91; N 1.39 -1.33 3.90; Ti -3.61 2.06 -1.64; Ti 3.59 -2.06 -1.71; Ti 1.15 -2.03 -3.90; Ti -1.22 2.08 -3.87; Ti -2.38 3.99 0.36; Ti -4.69 -0.03 0.32; Ti 2.23 4.12 0.35; Ti -2.38 -4.13 0.32; Ti 2.20 -4.25 0.31; Ti 4.79 0.01 0.36; N -2.74 1.45 3.99; N 2.99 1.07 3.98; Si -1.20 -4.78 -1.82; Si 3.57 3.49 -1.71; Si 1.09 4.86 -1.75; Si 1.19 3.46 -3.82; Si -3.59 -3.45 -1.82; Si 3.58 -0.66 -3.86; Ti 0.34 4.53 2.74; Si -1.25 -3.40 -3.90; Ti -1.37 0.52 5.15; Si -3.65 0.70 -3.88; Ti 1.50 0.31 5.15; N -0.20 -3.75 3.90; Ti -4.08 2.38 2.83; Si -4.78 -2.78 0.16; Ti -0.09 -2.08 5.13; Ti 4.48 1.73 2.78; Si -0.10 -5.59 0.15; Ti 3.53 2.08 -3.83; Si -0.10 5.62 0.52; N -1.15 3.87 3.97; N 1.75 3.66 3.97; Si 4.90 2.85 0.51; Ti -3.59 -2.04 -3.93; Ti -4.44 -2.59 2.65; Ti 4.13 -3.28 2.73; Ti 0.24 2.92 5.18; N -4.38 -0.93 3.91; N 4.26 -1.58 3.93; Ti -0.36 -5.40 2.61; N -3.11 -3.55 3.92; Ti 3.28 4.38 2.80; Ti -2.54 4.86 2.82; N 2.65 -3.97 3.95; Si 0.01 1.43 -6.03; Si -0.06 -1.32 -6.06; Ti -2.99 -1.88 5.13; Si 3.51 -3.43 -3.86; Si -3.57 3.45 -3.85; Si 1.21 -4.78 -3.90; Si -1.30 4.81 -3.84; Ti 2.77 -2.30 5.16; N 0.01 -0.42 6.43; Ti 2.36 0.05 -6.00; Ti -2.41 0.05 -6.04; Ti 5.89 2.11 -1.81; Ti -2.64 3.14 5.18; Ti 3.12 2.70 5.19; Ti -4.26 0.73 5.16; Ti -3.21 -5.24 2.79; Ti 4.39 0.08 5.17; N -1.25 2.19 6.44; N 1.62 1.97 6.46; Si 2.29 2.75 -5.96; N -4.03 4.08 3.94; N 4.62 3.41 3.96; Si 2.41 -2.70 -5.99; Si -2.34 -2.67 -6.05; Ti -1.71 -4.49 5.13; N -2.87 -0.22 6.42; Ti 1.16 -4.70 5.13; Si -2.47 2.77 -6.01; N 2.89 -0.64 6.45; Si 3.47 4.80 -3.90; Si 4.56 5.43 0.57; Si -3.55 -4.81 -3.89; N -1.60 -2.82 6.41; N 1.27 -3.03 6.42; Ti 0.00 -4.06 -6.01; Si -4.66 -5.53 0.60; Ti -0.05 4.16 -5.95; Ti -3.57 -6.19 -1.71; Ti 3.54 6.19 -1.79; Ti -1.20 -6.18 -3.89; N -1.82 -6.17 3.92; Ti 1.86 5.31 5.15; Si 4.72 -1.35 -5.98; Si 5.85 4.83 -1.72; Si 4.77 1.47 -5.98; Si -5.89 -4.80 -1.76; Si -4.75 1.43 -6.05; Ti 0.13 1.24 7.73; Ti 6.07 4.14 2.75; Si -4.83 -1.33 -6.06; N -5.97 -3.33 3.91; Ti -1.49 -1.16 7.68; N 0.37 4.58 6.45; Si 5.94 3.51 -3.91; Si -6.00 -3.45 -3.88; N 3.36 6.06 3.89; Ti 1.38 -1.37 7.71; Ti -5.87 -1.67 5.14; N -4.14 2.40 6.43; N 4.51 1.74 6.44; Ti -4.61 -4.26 5.16; N -4.49 -2.60 6.42; Ti 0.00 0.06 -8.26; Ti -2.74 1.45 7.68; N 4.14 -3.25 6.44; Ti 3.00 1.02 7.72; Ti -6.10 -5.02 2.76; N -0.33 -5.43 6.43; N -2.52 4.80 6.46; N 3.24 4.37 6.45; Si -2.40 -5.45 -6.00; Si 2.36 5.58 -5.99; N -4.72 -5.91 3.99; Ti -0.22 -3.77 7.69; Si -0.12 2.83 -8.10; Si 2.34 -1.35 -8.14; Si 0.04 -2.68 -8.19; Si 2.38 1.43 -8.16; Si -2.39 1.46 -8.20; Ti -4.75 -4.08 -5.99; Si -2.45 -1.33 -8.21; Ti 4.75 5.09 5.17; Ti -1.13 3.85 7.74; Ti 4.70 4.18 -6.03; Ti 1.75 3.64 7.75; Ti 4.92 6.77 2.74; N -3.22 -5.22 6.44; Ti -4.36 -0.95 7.69; Ti 4.27 -1.59 7.76; N -1.40 0.51 8.89; Ti -3.11 -3.56 7.68; N 1.49 0.29 8.95; Ti 2.66 -3.99 7.72; N -0.11 -2.09 8.93; Ti -3.33 -6.87 5.19; Ti 4.70 0.08 -8.08; Ti 2.36 -4.07 -8.10; Ti 2.33 4.16 -8.07; N 6.25 5.80 3.94; Ti 5.88 6.22 -3.88; Ti -5.95 -6.20 -3.86; N 0.25 2.91 8.98; Ti -2.38 -4.07 -8.18; Ti -2.44 4.19 -8.17; Ti -4.82 0.06 -8.26; N -3.00 -1.89 8.90; Ti -4.03 4.07 7.71; Si -6.80 -6.77 0.47; Ti 4.62 3.41 7.71; N 2.77 -2.33 8.94; Si 6.81 6.89 0.55; Si 4.79 -2.70 -8.08; Si -0.06 -5.47 -8.10; N 6.12 4.13 6.43; Si -4.72 -2.72 -8.14; Si 5.92 7.61 -1.72; N -2.61 3.11 8.91; Si -0.08 5.58 -8.06; Si 4.66 2.81 -8.19; Si -5.98 -7.62 -1.71; N 3.13 2.70 8.93; N -4.24 0.73 8.89; N 4.38 0.04 8.99; Ti -1.82 -6.16 7.73; Ti -0.08 -0.40 10.11; N -1.72 -4.52 8.89; N 1.18 -4.70 8.97; N -6.11 -5.00 6.45; Si -4.72 -6.85 -5.98; Si 4.67 6.92 -6.00; Ti -5.99 -3.34 7.73; Ti 3.36 6.03 7.73; Ti 1.66 1.96 10.13; Ti -1.27 2.13 10.16; Ti 1.04 2.14 -10.19; Ti -6.23 -6.66 5.19; Ti -1.15 -1.85 -10.27; N 4.85 6.75 6.43; Ti -1.62 -2.86 9.99; Ti -2.88 -0.22 10.12; Si -1.26 0.85 -10.42; Ti 2.82 -0.68 10.14; Si 1.47 -0.74 -10.45; N 1.86 5.30 8.99; Ti 1.26 -2.97 10.17; N -5.88 -1.69 8.92; Ti -4.73 -5.95 7.74; Si -4.76 -5.48 -8.07; N -4.61 -4.26 8.94; Si 1.13 -3.51 -10.29; Si 4.70 5.61 -8.16; Ti 3.71 -1.90 -10.19; Ti -4.13 2.41 9.98; Si -3.57 -0.64 -10.46; Si 3.67 0.90 -10.41; Ti 6.36 7.48 5.16; Ti -3.68 2.04 -10.27; Si -1.22 3.67 -10.43; Ti 4.46 1.72 10.09; Si 1.08 4.87 -10.03; Ti 0.34 4.57 10.24; N 4.77 5.05 8.92; Ti -4.47 -2.56 10.15; Ti 4.13 -3.32 10.14; Ti -2.52 4.76 10.11; Si 3.33 3.49 -10.39; Ti 6.23 5.81 7.69; Ti -0.32 -5.39 10.14; Si -1.23 -4.69 -10.44; Ti 3.29 4.37 10.13; Si -3.52 -3.46 -10.43; Ti -5.67 -0.05 10.10; N -3.33 -6.89 8.96; Ti -3.23 -5.20 10.09; Ti 6.02 2.16 -10.22; Ti -3.57 -6.10 -10.20; Ti 7.07 8.29 -5.98; Ti 3.41 6.24 -10.21; Si -5.88 -4.65 -10.05; N -6.23 -6.67 8.98; Si 6.99 6.94 -8.18; Si 5.61 4.99 -10.43; Ti -6.06 -5.00 10.25; Ti 4.87 6.65 10.17; N 6.32 7.46 8.94; Si -5.88 -7.59 -10.44; Si 5.89 7.86 -10.30"}, "notes_on_the_results": {"doubts": ["In r²SCAN, PBEsol and RPBE, at the interface, the cell without the guest is magnetic, which may be an artefact."]}, "run_times": ["relaxations with the learned potential PET-MAD, which propose the guest's sites, 3 runs (96 to 259 atoms): 85 to 1,348 s each on 16 vCPUs (AMD EPYC).", "r²SCAN relaxation, 2 runs (96 atoms): 71 to 199 s each on 8 vCPUs (AMD EPYC).", "r²SCAN single point, with a search for lower electronic states, in the DFT code, 2 runs (96 atoms): 318 to 436 s each on 8 vCPUs (AMD EPYC).", "PBEsol stresses of the perfect crystal, for its lattice, in the DFT code (6 atoms): 76 s on 16 vCPUs (AMD EPYC).", "PBEsol single point, with a search for lower electronic states, in the DFT code, 2 runs (96 atoms): 182 to 212 s each on 8 vCPUs (AMD EPYC).", "RPBE stresses of the perfect crystal, for its lattice, in the DFT code (6 atoms): 59 s on 16 vCPUs (AMD EPYC).", "RPBE single point, with a search for lower electronic states, in the DFT code, 2 runs (96 atoms): 148 to 231 s each on 8 vCPUs (AMD EPYC).", "r²SCAN relaxation, 14 runs (259 atoms): 18 to 150 s each on one H200.", "r²SCAN relaxation, 12 runs (259 atoms): 365 to 910 s each on 16 vCPUs (AMD EPYC, Intel Xeon).", "r²SCAN single point, with a search for lower electronic states, in the DFT code, 11 runs (259 atoms): 94 to 141 s each on one H200.", "PBEsol single point, with a search for lower electronic states, in the DFT code, 5 runs (259 atoms): 117 to 216 s each on one H200.", "RPBE single point, with a search for lower electronic states, in the DFT code, 5 runs (259 atoms): 80 to 243 s each on one H200.", "r²SCAN relaxation (259 atoms): 109 s on one H100.", "r²SCAN single point, with a search for lower electronic states, in the DFT code (259 atoms): 142 s on one H100.", "PBEsol single point, with a search for lower electronic states, in the DFT code (259 atoms): 209 s on one H100.", "RPBE single point, with a search for lower electronic states, in the DFT code (259 atoms): 71 s on one H100."]}